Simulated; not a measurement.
{"formula": "Be2SnGeP4", "space_group": "I-4", "property": "point defect", "of": {"defect": "Ge on Sn's site"}, "method": {"name": "DD-RSH-CAM supercell at one k-point, with the atoms held where r²SCAN left them after a search in PBEsol, and corrected for its size", "program": "VASP 6.6.1, with our DFT code for the band gap and the permittivities, and pydefect 0.10.1 for the correction"}, "notes": ["Charges from +2 to −2 were calculated, in a supercell of 48 atoms whose images lie 9.9 Å apart. There, at one mean-value k-point, away from Γ, VASP relaxed 14 defect structures with PBEsol, and then, with r²SCAN, the best at each charge that the defect held. A relaxation stops, often at its first step in the second functional, once it is predicted to gain under 4 meV more in the first or 8 meV in the second, and that gain is counted. One that runs out of steps may have up to 50 meV left. The size correction (after Kumagai and Oba) uses a static permittivity of 11.3 to 11.4 by axis.", "An electron that might trap itself beside it wasn't sought. Only the nearest neighbours are listed, so longer bonds may be left out.", "The remaining notes are on the crystal's structure and ground state.", "The gap in r²SCAN is typically 20 to 30% too narrow, by our tests."], "values": {"host_band_gap_eV": 1.69, "stable_charges": [0], "transition_levels": []}, "structure": {"cell": {"a": 5.298, "c": 10.646}, "sites": [["Be", "2a", 0, 0, 0], ["Be", "2c", 0, 0.5, 0.25], ["Sn", "2b", 0, 0, 0.5], ["Ge", "2d", 0, 0.5, 0.75], ["P", "8g", 0.2121, 0.235, 0.1302]], "relaxed_in": "r²SCAN", "starting_structure": "a calculated one from the Open Quantum Materials Database"}, "ground_state": {"method": "r²SCAN", "program": "our DFT code", "energy_above_hull_meV_per_atom": 15, "magnetic_order": "none"}, "notes_on_the_results": {"notes": ["VASP then ran DD-RSH-CAM on one of the defect's structures and on the perfect cell, with the atoms held. Those are the states that were stable in r²SCAN or might become so, and the hybrid hasn't tested any other charge. The valence-band top is the perfect cell's highest level, moved by r²SCAN's step from its k-point to the true top, and the gap of 1.7 eV is DD-RSH-CAM's by our DFT code. These values leave out spin–orbit coupling, which narrows the ground state's gap by 0.03 eV. DD-RSH-CAM's share of exact exchange falls from 100% at short range to 10% at long range, which is the inverse of the crystal's electronic permittivity, and is half way between at 0.4 Å.", "The defect is neutral at every Fermi level, with no level found in the gap. No positive state was found to be stable in the gap. No negative state was found to be stable in the gap.", "Counting from the valence-band top, the study from r²SCAN's energies, in HSE06's gap of 1.6 eV, has no level in the gap.", "At a charge of 0, it has 4 P at 2.35 Å, where Sn had 4 P at 2.49 Å."], "on_the_method": {"known_error": "This sort of defect wasn't checked systematically, but donors' levels deeper than 0.1 eV were 0.4 eV from measured ones on average, and anion vacancies' 0.2 eV."}}, "run_times": {"this_property": ["Our DFT code, r²SCAN DFPT permittivity and Born charges with their ground state (8 atoms, 144 k-points, further k-points of its own for the field's response): 13 s on 16 vCPUs (AMD EPYC).", "Our DFT code, RPA@r²SCAN dielectric matrix at one q-point with its ground state (8 atoms, 9 k-points, 1,341 empty bands, 150 eV screening cutoff): 21 s on 16 vCPUs (AMD EPYC).", "Our DFT code, DD-RSH-CAM single point (8 atoms, 5×5×5 k-mesh): 48 s on 16 vCPUs (Intel Xeon).", "Our DFT code, DD-RSH-CAM's screened stand-in single point with band energies, 2 runs (8 atoms, 5×5×5 k-mesh): 73 s (bands at 3 k-points) and 81 s (bands at 1 k-point) on 16 vCPUs (Intel Xeon).", "Our DFT code, r²SCAN single point (8 atoms, 75 k-points): 8 s on 4 vCPUs (Intel Xeon Platinum 8259CL).", "Our DFT code, HSE06 single point with band energies, 2 runs (8 atoms, 5×5×5 k-mesh): 53 s (bands at 1 k-point) and 65 s (bands at 3 k-points) on 16 vCPUs (Intel Xeon).", "Our DFT code, r²SCAN single point with band energies (8 atoms, 128 k-points, bands at 4 k-points): 6 s on 4 vCPUs (AMD EPYC).", "Our DFT code, r²SCAN DFPT Γ-point phonons, permittivity and Born charges with their ground state (8 atoms, 144 k-points, further k-points of its own for the field's response): 26 s on 16 vCPUs (AMD EPYC).", "pydefect, finite-size charge corrections, 11 runs: 2 to 3 s each on 4 vCPUs (AMD EPYC), summing to 26 s.", "Its runs, timed or not, include those on the perfect crystal, and the semilocal search for the defect's structures."]}}